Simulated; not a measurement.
{"formula": "GePS", "space_group": "Pnna", "property": "lattice thermal conductivity", "of": {"temperature_K": 600}, "method": {"name": "the phonons' Boltzmann equation with three-phonon, four-phonon and isotope scattering, and wave-like tunnelling between branches, on forces from r²SCAN+rVV10", "program": "The DFT code, phono3py 4.13 and FourPhonon 1.3, with our own scripts for the force constants", "known_error": "In our test of r²SCAN+rVV10 near 300 K on 14 crystals of layers or chains, and none of molecules, it was typically a factor of 1.4 from the measured value, and mostly too high."}, "notes": ["The crystal is taken as perfectly ordered, and any mixing of its elements on one kind of site, as in a solid solution, would usually lower the conductivity, and greatly if their masses differ widely.", "The conductivity is a mean over directions, for the perfect lattice as it is at 0 K, whether or not that survives to this temperature.", "The force constants were fitted to the forces in 58 randomly displaced supercells, with Born charges found by perturbation theory with r²SCAN.", "Across weak bonds the value is the least sure: in three layered crystals, other random supercells moved it by 11 to 24%, and the ratio of the best direction to the worst by up to 37%.", "The strongest bonds set the cubic forces' share, which says little of a loosely held atom.", "The carriers' medians are weighted by the heat that each mode carries, and that of the free path needn't be the product of the other two. These medians follow whichever modes still carry the heat, so more scattering can raise them.", "The carriers' speed along a direction is only its part that way, and the figures that name no direction are of the mean.", "Branches are counted from the lowest at each wavevector.", "The phonons' mesh has 275 wavevectors, and a listed mode's share of the heat is that of all its equivalent wavevectors together. The modes nearest Γ also stand for the longer waves that the mesh misses, so their shares, and those of the lowest frequencies, depend on the mesh. The four-phonon rates are sampled at random, so the lifetime and share of a mode that is scattered mostly that way can be far off.", "Tunnelling between branches is in the conductivity, and is left out of the shares of the heat and of the medians.", "An element's sites are numbered in the order in which the structure lists them.", "Wavevectors q are in the reciprocal axes of the conventional cell.", "The remaining notes are on the crystal's structure and ground state.", "The gap in r²SCAN+rVV10 is typically 20 to 30% too narrow, by our tests."], "values": {"conductivity_W_per_m_K": 3.6, "conductivity_by_axis_W_per_m_K": {"a": 4.8, "b": 5.5, "c": 0.64}, "isotopically_pure_conductivity_W_per_m_K": 3.7, "conductivity_in_100_nm_grains_W_per_m_K": 2.6, "conductivity_by_axis_within_one_100_nm_grain_W_per_m_K": {"a": 3.3, "b": 3.9, "c": 0.42}, "frequency_below_which_heat_is_carried_in_100_nm_grains_cm-1": {"50%": 60, "90%": 154}, "percent_of_heat_by_the_lowest_three_branches_in_100_nm_grains": 36, "lattice_thermal_diffusivity_mm2_per_s": 2.0, "isochoric_heat_capacity_MJ_per_m3_K": 1.78, "heat_carriers": {"median_free_path_nm": 30, "median_speed_km_per_s": 2.6, "median_lifetime_ps": 11, "percent_of_heat_capacity_that_carries_half_the_heat": 1.1}, "heat_carriers_along_the_best_direction": {"median_speed_km_per_s": 2.5, "median_lifetime_ps": 10, "percent_of_heat_capacity_that_carries_half_the_heat": 0.77}, "heat_carriers_along_the_worst_direction": {"median_speed_km_per_s": 1.3, "median_lifetime_ps": 21, "percent_of_heat_capacity_that_carries_half_the_heat": 0.13}, "frequency_below_which_heat_is_carried_cm-1": {"50%": 52, "90%": 126}, "percent_of_heat_by_frequency_cm-1": {"0 to 40": 36, "40 to 60": 25, "60 to 80": 21, "80 to 100": 5, "100 to 120": 2, "120 to 140": 2, "140 to 160": 2, "160 to 180": 3, "over 180": 4}, "percent_of_heat_by_branch": {"1": 10, "2": 18, "3": 20, "4": 4, "5": 9, "6": 6, "7 to 72": 32}, "modes_that_carry_the_most_heat": [{"branch": 3, "at": "q = (1/11, 0, 0)", "equivalent_wavevectors": 2, "frequency_cm-1": 32, "speed_km_per_s": 4.9, "lifetime_ps": 52, "percent_of_heat": 3.9}, {"branch": 3, "at": "q = (0, 1/5, 0)", "equivalent_wavevectors": 2, "frequency_cm-1": 34, "speed_km_per_s": 4.9, "lifetime_ps": 45, "percent_of_heat": 3.7}, {"branch": 3, "at": "q = (0, 1/5, 1/5)", "equivalent_wavevectors": 4, "frequency_cm-1": 37, "speed_km_per_s": 4.5, "lifetime_ps": 32, "percent_of_heat": 3.5}, {"branch": 3, "at": "q = (1/11, 0, 1/5)", "equivalent_wavevectors": 4, "frequency_cm-1": 35, "speed_km_per_s": 4.3, "lifetime_ps": 27, "percent_of_heat": 2.6}, {"branch": 2, "at": "q = (1/11, 1/5, 0)", "equivalent_wavevectors": 4, "frequency_cm-1": 24, "speed_km_per_s": 2.6, "lifetime_ps": 61, "percent_of_heat": 2.2}, {"branch": 2, "at": "q = (1/11, 0, 1/5)", "equivalent_wavevectors": 4, "frequency_cm-1": 28, "speed_km_per_s": 3.7, "lifetime_ps": 29, "percent_of_heat": 2.0}, {"branch": 5, "at": "q = (1/11, 1/5, 1/5)", "equivalent_wavevectors": 8, "frequency_cm-1": 55, "speed_km_per_s": 4.6, "lifetime_ps": 8.5, "percent_of_heat": 1.7}, {"branch": 2, "at": "q = (1/11, 1/5, 1/5)", "equivalent_wavevectors": 8, "frequency_cm-1": 26, "speed_km_per_s": 2.4, "lifetime_ps": 32, "percent_of_heat": 1.7}], "heat_capacity_weighted_anharmonic_linewidth_percent_of_frequency": 1.7, "cubic_forces_at_classical_thermal_displacements_percent_of_harmonic": 21, "four_phonon_percent_of_heat_carrying_phonons_scattering": 18, "tunnelling_percent_of_conductivity": 5}, "structure": {"cell": {"a": 4.857, "b": 9.742, "c": 11.387}, "sites": [["Ge", "4c", 0.25, 0, 0.2337], ["Ge", "4d", 0.701, 0.25, 0.25], ["P", "8e", 0.0892, 0.5808, 0.8665], ["S", "8e", 0.0759, 0.6569, 0.3862]], "relaxed_in": "r²SCAN+rVV10", "starting_structure": "a guess, made by putting other elements into another crystal's structure, and relaxing or resizing it with learned potentials"}, "ground_state": {"method": "r²SCAN+rVV10", "program": "dft", "energy_above_hull_meV_per_atom": 0, "magnetic_order": "none"}, "notes_on_the_results": {"notes": ["The conductivity would be 26% higher without four-phonon scattering, and 3% lower in the relaxation-time approximation.", "Our own correction for the longest sound waves, which phono3py's mesh samples poorly, gives 12% of the conductivity.", "The grains' walls are taken to scatter every phonon. The conductivity in grains includes 0.19 W/(m K) of tunnelling, which was calculated again with the walls' scattering added to the modes' widths. The values by axis within one grain include tunnelling.", "Tunnelling isn't calculated again for the mean values without four-phonon scattering and with one isotope of each element, but is held at 0.19 W/(m K).", "By the fitted force constants, the lowest optical mode at Γ is 34 cm⁻¹, moving the atoms mostly along b, with 55% of its kinetic energy on Ge (28% on Ge2 and 26% on Ge1), 31% on S and 15% on P; and the lowest mode of the waves that double the cell, at q = (0, 0, 1/2), is 22 cm⁻¹, with 55% of its kinetic energy on Ge (28% on Ge2 and 27% on Ge1), 24% on S and 21% on P. Under 40 cm⁻¹ the fit can be off by tens of cm⁻¹, and can hide a weak instability. A mode can be low because its atoms are heavy, so these shares needn't show which atom is held most loosely.", "A separate calculation of its harmonic spectrum, by frozen waves, found no imaginary mode at its own wavevectors."]}, "run_times": {"this_property": ["Drawing of randomly displaced supercells: 2 s on 4 vCPUs (Intel Xeon).", "r²SCAN+rVV10 single point, 62 runs: from 14 s (96 atoms, 4 k-points) to 41 s (120 atoms, 6 k-points) on 16 vCPUs, summing to 23 min.", "r²SCAN DFPT permittivity and Born charges with their ground state (24 atoms, 36 k-points, further k-points of its own for the field's response): 30 s on 16 vCPUs (AMD EPYC).", "phono3py and FourPhonon, phonon Boltzmann transport with three-phonon scattering and randomly sampled four-phonon processes, after a fit of force constants to given forces (24 atoms, 275 three-phonon q-points): 4.2 min on 16 vCPUs (Intel Xeon).", "Together these used 7.3 vCPU-hours."]}}